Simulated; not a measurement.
{"material": "amorphous Ga₅₁Ge₂₉W₂₀ oxide", "nominal_atomic_percent": {"Ga": 17.32, "Ge": 9.85, "O": 66.04, "W": 6.79}, "how_its_cells_were_made": "The learned potential PET-MAD-S 1.6 cooled 6 melts of about 102 atoms (starting temperature 3200 to 3600 K) at 71 to 79 K/ps, with its pressure corrected to DFT's, to 45% of their starting temperature, and then to 300 K in a few ps. VASP, in r²SCAN+rVV10 without spin, then relaxed each glass's atoms and volume at 0 K. Springs kept the hot anions from pairing. So fast a quench leaves more disorder than a real glass has, and the composition may really crystallise or unmix.", "cells": 6, "density": {"method": "The volume that VASP's r²SCAN+rVV10 gave after the learned potential's quench.", "known_error": "It was 4% from the measured density (root mean square) in 45 oxide glasses and dense films.", "caution": "Some of these results are doubtful; see the notes after them.", "g_per_cm3": 4.85, "notes_on_the_results": {"caution": ["In cell 1, 7.1% of the volume lies over 2.2 Å from any atom, where another cell of this glass has 1%. Such holes can put the density, the conductivity and the dielectric constants far under a dense film's."]}}, "thermal_conductivity": {"method": "Calculated by the harmonic theory of Allen and Feldman, in r²SCAN+rVV10 without spin, by our plane-wave PAW DFT code. That relaxed each cell's atoms again at its volume, to 0.003 eV/Å, and found its force constants by perturbation theory, at 500 eV and Γ. They were interpolated to 4×4×4 wavevectors, with the long-ranged forces of the Born charges. A mode's diffusivity sums its couplings to the others by the heat flux, and we gave that sum's delta function a Gaussian's standard deviation of 1 to 1.1 meV, which is four spacings of the lower half of the modes. The modes have Bose–Einstein statistics, and the structure is frozen at every temperature. Anharmonicity, the long free paths of sound waves, any electrons' heat and a film's interfaces are left out.", "known_error": "It usually reads low, and it failed its check on films. For about 55 bulk oxide glasses at room temperature, it gave a median 0.8 of the measured value, and 0.65 to 1.1 for eight in ten. About a quarter of those were measured as diffusivities, which we multiplied by our own heat capacities. For 19 oxide and nitride films the median was 0.8 too, but that range was 0.5 to 1.6, and it predicted the changes between one laboratory's films no better than assuming none. In–Zn and In–Ga–Zn oxides read 0.45 to 0.75, and no oxide of Hf or Zr could be checked. Other temperatures are nearly unchecked, and the cold values can be much lower still, as Si₃N₄'s was at 100 K.", "numerical_tests": "In tests on three to fourteen oxide cells each, other k-points, a higher cutoff or HSE06 moved the value at 300 K by under 2%. Twice the atoms moved Al₂O₃'s by 2%, and SiO₂'s by −1 ± 8%. VASP's force constants, with our own sum, agreed within 3% in two cells.", "cautions": ["Some of these results are doubtful; see the notes after them."], "at_300_k_w_per_m_k": 0.567, "its_standard_error_over_the_cells": 0.03, "by_cell_at_300_k_w_per_m_k": {"1": 0.482, "2": 0.624, "3": 0.654, "4": 0.587, "5": 0.526, "6": 0.526}, "thermal_diffusivity_at_300_k_mm2_per_s": 0.274, "by_temperature_w_per_m_k": {"100 K": 0.344, "150 K": 0.437, "200 K": 0.496, "250 K": 0.537, "300 K": 0.567, "400 K": 0.606, "500 K": 0.63, "600 K": 0.645}, "notes_on_the_results": {"cautions": ["In cell 5, some interpolated modes away from Γ are imaginary, and are left out."]}}, "minimum_thermal_conductivity": {"method": "Cahill and Pohl's formula, for comparison, with the speeds of sound from Voigt's averages of VASP's r²SCAN+rVV10 elastic constants. For those a learned potential proposed how the ions follow a strain.", "known_error": "For about 75 oxides and nitrides, the value at 300 K was a median 1.0 times the measured one, and 0.7 to 1.6 for eight in ten. Such cells' Young's moduli average about a fifth under the measured ones, so the speeds are probably a tenth low.", "longitudinal_and_transverse_speeds_km_per_s": [3.92, 2.17], "at_300_k_w_per_m_k": 0.72, "at_high_temperature_w_per_m_k": 0.77}, "thermodynamics": {"method": "Our harmonic sums over the same r²SCAN+rVV10 modes of our DFT code, at constant volume.", "known_error": "They weren't checked against measurements. They leave out anharmonicity, expansion, the glass transition and the configurational entropy.", "heat_capacity_j_per_g_k": {"100 K": 0.192, "150 K": 0.275, "200 K": 0.338, "250 K": 0.387, "300 K": 0.425, "400 K": 0.478, "500 K": 0.51, "600 K": 0.531}, "vibrational_entropy_at_300_k_j_per_k_and_mole_of_atoms": 20.3, "zero_point_energy_mev_per_atom": 74.8}, "vibrations": {"method": "Our sums over the same harmonic r²SCAN+rVV10 modes and Allen–Feldman diffusivities of our DFT code, with the cells pooled. A participation ratio is 1 where all atoms share a mode's energy equally.", "known_error": "They weren't checked against measurements. In four cells of various glasses, VASP's wavenumbers agreed within about 5 cm⁻¹ (root mean square). So small a cell describes the lowest band poorly, and overstates a localised mode's participation ratio.", "columns": ["per cent of the modes", "their mean diffusivity in mm²/s", "per cent of the conductivity at 300 K", "their mean participation ratio at Γ", "per cent of the infrared intensity at Γ, by the Born charges of every cell"], "by_wavenumber_per_cm": {"0 to 100": [11.2, 0.502, 28.0, 0.3, 0.8], "100 to 200": [18.5, 0.35, 31.3, 0.41, 3.7], "200 to 300": [17.0, 0.275, 21.2, 0.41, 8.5], "300 to 400": [12.3, 0.176, 8.9, 0.31, 7.5], "400 to 500": [8.1, 0.089, 2.5, 0.16, 7.7], "500 to 600": [8.3, 0.093, 2.3, 0.13, 13.0], "600 to 700": [5.2, 0.123, 1.6, 0.08, 13.0], "700 to 800": [5.2, 0.125, 1.2, 0.1, 16.5], "800 to 900": [7.6, 0.19, 2.1, 0.15, 20.7], "900 to 1000": [4.9, 0.151, 0.8, 0.11, 7.3], "1000 to 1100": [1.6, 0.022, 0.0, 0.04, 1.2]}}, "dielectric_response": {"method": "Perturbation theory in r²SCAN+rVV10 by our DFT code, on a shifted 2×2×2 mesh, with the ions' part from the harmonic modes at Γ. One soft mode can dominate that part in a cell, so these are medians over every cell.", "known_error": "These weren't themselves checked against measurements. In 356 oxide cells both constants were a median 2% above those of a method in VASP, whose static constant erred by about 25% against measured oxides. That one was 1.6 to 1.8 times too high for five of nine films with much La or Zr, and only 0.4 to 0.6 of the four highest measured constants, those of Nb₂O₅, SrTa₂O₆, LaLuO₃ and a bismuth borate.", "electronic_dielectric_constant": 3.18, "static_dielectric_constant": 9.85, "mean_born_charges_e": {"Ga": 3.08, "Ge": 3.4, "O": -1.8, "W": 4.77}}, "run_times": ["r²SCAN+rVV10 relaxation, perturbation theory with a field and Allen–Feldman sums in our DFT code, 6 runs (98 to 103 atoms): 548 to 779 s each on 16 vCPUs (AMD EPYC)."]}